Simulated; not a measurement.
{"material": "amorphous Al₀.₈Ta₀.₂O₁.₇ on GaN", "family": "amorphous insulators on GaN and silicon carbide", "design": {"channel": "GaN", "host": "Al", "guest": "Ta", "share": 0.2, "nitrogen": 0}, "what": "one periodic stack of amorphous Al₀.₈Ta₀.₂O₁.₇ and GaN(0001), with two interfaces", "formula": "Al37Ga120Ta9H18N120O87", "method": "Quenched from the melt with the learned potential PET-MAD, and partly relaxed in r²SCAN with the channel's inner planes held. The barriers use this stack's line-up, HSE06 edges for the channel, and dielectric-dependent PBE0 edges for the vibrating glass. The channel is two mirrored halves, whose backs are capped with hydrogen and face each other across a gap.", "check_against_measurements": {"summary": "Barriers for holes were compared with 18 photoemission values from three groups, mostly of simple oxides on GaN. A change of insulator within one group's values was 0.63 eV off, against 1.03 eV for predicting no change, but among the metal oxides alone it was hardly better than predicting no change. Barriers for electrons failed the same check (1.6 eV off, no better than no change), and oxynitrides, the interface's own dipole and the other properties are unchecked.", "properties": {"barrier for holes": {"bar": "missed, with an error in a change of 0.63 eV, where 0.5 was allowed and predicting no change gives 1.03", "least_change_taken_as_resolved": "0.65 eV"}}, "failed": {"barrier for electrons": "an error in a change of 1.63 eV, against a bar of 0.50 and 1.60 for predicting no change"}}, "known_limit": "Against 12 measured cases on GaN and SiC, ten of this method's conduction edges were within about 0.8 eV, as often high as low. MgO's was about 3 eV too low, and that of an oxide of Al and Ti 1.5 eV too high. So a change in the barrier for electrons between insulators was no better than predicting none.", "caveats": ["By our own rule, a cell is partly crystallised if its cations' strongest Bragg peak is over half a perfect crystal's. Glassy ones have 0.15 to 0.4 of it, and some lie between.", "The hybrid's gaps of these glasses can miss those of real films by about 2 eV either way. Silica's is 9.9 eV against a measured 8.9 (Afanas'ev and Stesmans, 2000), and MgO's barriers on GaN are 2.3 eV for holes and 0.1 for electrons, against a measured 1.2 and 2.8 (Supardan and colleagues, 2019)."], "against_photoemission": "This very pair wasn't compared. In the check's Al₂O₃ on GaN, the insulator's conduction edge over the channel's valence edge is 0.13 eV above the median of 3 series of measurements (whose values span 0.8 eV), and the barrier for holes is within 0.1 eV of the median of 2 series of measurements (whose values span 0.8 eV). This design may miss by another amount.", "quench_ps": 14.1, "partly_crystallised": false, "strongest_bragg_peak_of_the_cations": 0.19, "barriers_ev": {"electrons": 2.162, "holes": 1.785}, "r2scan_gap_at_one_k_point_ev": 2.186, "largest_force_left_ev_angstrom": 0.084, "structure_from_learned_potential": {"lattice_angstrom": [[9.567, 5.524, 0.0], [-9.567, 5.524, 0.0], [0.0, 0.0, 45.958]], "sites_fractional": [["Ga", 0.9965, 0.492, 0.6095], ["Ga", 0.1658, 0.8285, 0.6111], ["Ga", 0.9945, 0.9941, 0.6099], ["Ga", 0.164, 0.3316, 0.6093], ["Ga", 0.3327, 0.6662, 0.6081], ["Ga", 0.3316, 0.1598, 0.6065], ["Ga", 0.4993, 0.4971, 0.6097], ["Ga", 0.6667, 0.8403, 0.6131], ["Ga", 0.4922, 0.9937, 0.6097], ["Ga", 0.6637, 0.3326, 0.6099], ["Ga", 0.8398, 0.6673, 0.6119], ["Ga", 0.8362, 0.1615, 0.6112], ["N", 0.1621, 0.6604, 0.5963], ["N", 0.3284, 0.9929, 0.5947], ["N", 0.1641, 0.1637, 0.5973], ["N", 0.3338, 0.4976, 0.596], ["N", 0.5007, 0.8309, 0.5956], ["N", 0.4986, 0.332, 0.5953], ["N", 0.6688, 0.6686, 0.6001], ["N", 0.8313, 0.9962, 0.5954], ["N", 0.6658, 0.1644, 0.5988], ["N", 0.8312, 0.4976, 0.5964], ["N", 0.0016, 0.8307, 0.596], ["N", 0.9983, 0.3288, 0.5952], ["Ga", 0.1657, 0.666, 0.5539], ["Ga", 0.3325, 0.9979, 0.5531], ["Ga", 0.1654, 0.166, 0.5539], ["Ga", 0.3334, 0.4997, 0.5536], ["Ga", 0.5012, 0.8332, 0.5538], ["Ga", 0.5006, 0.3339, 0.5532], ["Ga", 0.6679, 0.6683, 0.5553], ["Ga", 0.8327, 0.9994, 0.5539], ["Ga", 0.6671, 0.1664, 0.5549], ["Ga", 0.8333, 0.5002, 0.5541], ["Ga", 0.0005, 0.8328, 0.5541], ["Ga", 0.9994, 0.3326, 0.5535], ["N", 0.0, 0.5, 0.5401], ["N", 0.1667, 0.8333, 0.5401], ["N", 0.0, 0.0, 0.5401], ["N", 0.1667, 0.3333, 0.5401], ["N", 0.3333, 0.6667, 0.5401], ["N", 0.3333, 0.1667, 0.5401], ["N", 0.5, 0.5, 0.5401], ["N", 0.6667, 0.8333, 0.5401], ["N", 0.5, 0.0, 0.5401], ["N", 0.6667, 0.3333, 0.5401], ["N", 0.8333, 0.6667, 0.5401], ["N", 0.8333, 0.1667, 0.5401], ["Ga", 0.0, 0.5, 0.4975], ["Ga", 0.1667, 0.8333, 0.4975], ["Ga", 0.0, 0.0, 0.4975], ["Ga", 0.1667, 0.3333, 0.4975], ["Ga", 0.3333, 0.6667, 0.4975], ["Ga", 0.3333, 0.1667, 0.4975], ["Ga", 0.5, 0.5, 0.4975], ["Ga", 0.6667, 0.8333, 0.4975], ["Ga", 0.5, 0.0, 0.4975], ["Ga", 0.6667, 0.3333, 0.4975], ["Ga", 0.8333, 0.6667, 0.4975], ["Ga", 0.8333, 0.1667, 0.4975], ["N", 0.1667, 0.6667, 0.4836], ["N", 0.3333, 1.0, 0.4836], ["N", 0.1667, 0.1667, 0.4836], ["N", 0.3333, 0.5, 0.4836], ["N", 0.5, 0.8333, 0.4836], ["N", 0.5, 0.3333, 0.4836], ["N", 0.6667, 0.6667, 0.4836], ["N", 0.8333, 1.0, 0.4836], ["N", 0.6667, 0.1667, 0.4836], ["N", 0.8333, 0.5, 0.4836], ["N", 0.0, 0.8333, 0.4836], ["N", 1.0, 0.3333, 0.4836], ["Ga", 0.1667, 0.6667, 0.441], ["Ga", 0.3333, 1.0, 0.441], ["Ga", 0.1667, 0.1667, 0.441], ["Ga", 0.3333, 0.5, 0.441], ["Ga", 0.5, 0.8333, 0.441], ["Ga", 0.5, 0.3333, 0.441], ["Ga", 0.6667, 0.6667, 0.441], ["Ga", 0.8333, 1.0, 0.441], ["Ga", 0.6667, 0.1667, 0.441], ["Ga", 0.8333, 0.5, 0.441], ["Ga", 0.0, 0.8333, 0.441], ["Ga", 1.0, 0.3333, 0.441], ["N", 0.0, 0.5, 0.427], ["N", 0.1667, 0.8333, 0.427], ["N", 0.0, 0.0, 0.427], ["N", 0.1667, 0.3333, 0.427], ["N", 0.3333, 0.6667, 0.427], ["N", 0.3333, 0.1667, 0.427], ["N", 0.5, 0.5, 0.427], ["N", 0.6667, 0.8333, 0.427], ["N", 0.5, 0.0, 0.427], ["N", 0.6667, 0.3333, 0.427], ["N", 0.8333, 0.6667, 0.427], ["N", 0.8333, 0.1667, 0.427], ["Ga", 0.0, 0.5, 0.3845], ["Ga", 0.1667, 0.8333, 0.3845], ["Ga", 0.0, 0.0, 0.3845], ["Ga", 0.1667, 0.3333, 0.3845], ["Ga", 0.3333, 0.6667, 0.3845], ["Ga", 0.3333, 0.1667, 0.3845], ["Ga", 0.5, 0.5, 0.3845], ["Ga", 0.6667, 0.8333, 0.3845], ["Ga", 0.5, 0.0, 0.3845], ["Ga", 0.6667, 0.3333, 0.3845], ["Ga", 0.8333, 0.6667, 0.3845], ["Ga", 0.8333, 0.1667, 0.3845], ["N", 0.1667, 0.6667, 0.3705], ["N", 0.3333, 1.0, 0.3705], ["N", 0.1667, 0.1667, 0.3705], ["N", 0.3333, 0.5, 0.3705], ["N", 0.5, 0.8333, 0.3705], ["N", 0.5, 0.3333, 0.3705], ["N", 0.6667, 0.6667, 0.3705], ["N", 0.8333, 1.0, 0.3705], ["N", 0.6667, 0.1667, 0.3705], ["N", 0.8333, 0.5, 0.3705], ["N", 0.0, 0.8333, 0.3705], ["N", 1.0, 0.3333, 0.3705], ["H", 0.3333, 1.0, 0.3483], ["H", 0.1667, 0.1667, 0.3483], ["H", 0.3333, 0.5, 0.3483], ["H", 0.5, 0.8333, 0.3483], ["H", 0.6667, 0.6667, 0.3483], ["H", 0.6667, 0.1667, 0.3483], ["H", 0.8333, 0.5, 0.3483], ["H", 0.0, 0.8333, 0.3483], ["H", 1.0, 0.3333, 0.3483], ["Ga", 0.001, 0.5035, 0.0016], ["Ga", 0.1747, 0.8373, 0.0002], ["Ga", 0.9993, 0.002, 0.0004], ["Ga", 0.1716, 0.333, 0.999], ["Ga", 0.3326, 0.6647, 0.0002], ["Ga", 0.3332, 0.1672, 0.9979], ["Ga", 0.5041, 0.5071, 0.9985], ["Ga", 0.6695, 0.8337, 0.9994], ["Ga", 0.5039, 0.0011, 0.0028], ["Ga", 0.6712, 0.3343, 0.9988], ["Ga", 0.8326, 0.6634, 0.0021], ["Ga", 0.8338, 0.1672, 0.0006], ["N", 0.1696, 0.6687, 0.0149], ["N", 0.3371, 0.0044, 0.0147], ["N", 0.1684, 0.1649, 0.0138], ["N", 0.3373, 0.5022, 0.0144], ["N", 0.501, 0.8306, 0.0134], ["N", 0.5023, 0.3365, 0.0111], ["N", 0.6686, 0.6691, 0.0146], ["N", 0.8318, 0.0004, 0.0148], ["N", 0.6691, 0.1696, 0.0148], ["N", 0.8331, 0.4983, 0.0154], ["N", 0.003, 0.8337, 0.0124], ["N", 0.003, 0.3349, 0.0128], ["Ga", 0.1675, 0.6672, 0.0568], ["Ga", 0.3335, 0.001, 0.0566], ["Ga", 0.1675, 0.1667, 0.0561], ["Ga", 0.3341, 0.5003, 0.0563], ["Ga", 0.5002, 0.8322, 0.0563], ["Ga", 0.5003, 0.3339, 0.0551], ["Ga", 0.6661, 0.6668, 0.0566], ["Ga", 0.8327, 0.9997, 0.0567], ["Ga", 0.6675, 0.1678, 0.0568], ["Ga", 0.8329, 0.4992, 0.0571], ["Ga", 0.0008, 0.8337, 0.056], ["Ga", 0.0009, 0.3334, 0.0559], ["N", 0.0, 0.5, 0.0704], ["N", 0.1667, 0.8333, 0.0704], ["N", 0.0, 0.0, 0.0704], ["N", 0.1667, 0.3333, 0.0704], ["N", 0.3333, 0.6667, 0.0704], ["N", 0.3333, 0.1667, 0.0704], ["N", 0.5, 0.5, 0.0704], ["N", 0.6667, 0.8333, 0.0704], ["N", 0.5, 0.0, 0.0704], ["N", 0.6667, 0.3333, 0.0704], ["N", 0.8333, 0.6667, 0.0704], ["N", 0.8333, 0.1667, 0.0704], ["Ga", 0.0, 0.5, 0.113], ["Ga", 0.1667, 0.8333, 0.113], ["Ga", 0.0, 0.0, 0.113], ["Ga", 0.1667, 0.3333, 0.113], ["Ga", 0.3333, 0.6667, 0.113], ["Ga", 0.3333, 0.1667, 0.113], ["Ga", 0.5, 0.5, 0.113], ["Ga", 0.6667, 0.8333, 0.113], ["Ga", 0.5, 0.0, 0.113], ["Ga", 0.6667, 0.3333, 0.113], ["Ga", 0.8333, 0.6667, 0.113], ["Ga", 0.8333, 0.1667, 0.113], ["N", 0.1667, 0.6667, 0.127], ["N", 0.3333, 1.0, 0.127], ["N", 0.1667, 0.1667, 0.127], ["N", 0.3333, 0.5, 0.127], ["N", 0.5, 0.8333, 0.127], ["N", 0.5, 0.3333, 0.127], ["N", 0.6667, 0.6667, 0.127], ["N", 0.8333, 1.0, 0.127], ["N", 0.6667, 0.1667, 0.127], ["N", 0.8333, 0.5, 0.127], ["N", 0.0, 0.8333, 0.127], ["N", 1.0, 0.3333, 0.127], ["Ga", 0.1667, 0.6667, 0.1695], ["Ga", 0.3333, 1.0, 0.1695], ["Ga", 0.1667, 0.1667, 0.1695], ["Ga", 0.3333, 0.5, 0.1695], ["Ga", 0.5, 0.8333, 0.1695], ["Ga", 0.5, 0.3333, 0.1695], ["Ga", 0.6667, 0.6667, 0.1695], ["Ga", 0.8333, 1.0, 0.1695], ["Ga", 0.6667, 0.1667, 0.1695], ["Ga", 0.8333, 0.5, 0.1695], ["Ga", 0.0, 0.8333, 0.1695], ["Ga", 1.0, 0.3333, 0.1695], ["N", 0.0, 0.5, 0.1835], ["N", 0.1667, 0.8333, 0.1835], ["N", 0.0, 0.0, 0.1835], ["N", 0.1667, 0.3333, 0.1835], ["N", 0.3333, 0.6667, 0.1835], ["N", 0.3333, 0.1667, 0.1835], ["N", 0.5, 0.5, 0.1835], ["N", 0.6667, 0.8333, 0.1835], ["N", 0.5, 0.0, 0.1835], ["N", 0.6667, 0.3333, 0.1835], ["N", 0.8333, 0.6667, 0.1835], ["N", 0.8333, 0.1667, 0.1835], ["Ga", 0.0, 0.5, 0.226], ["Ga", 0.1667, 0.8333, 0.226], ["Ga", 0.0, 0.0, 0.226], ["Ga", 0.1667, 0.3333, 0.226], ["Ga", 0.3333, 0.6667, 0.226], ["Ga", 0.3333, 0.1667, 0.226], ["Ga", 0.5, 0.5, 0.226], ["Ga", 0.6667, 0.8333, 0.226], ["Ga", 0.5, 0.0, 0.226], ["Ga", 0.6667, 0.3333, 0.226], ["Ga", 0.8333, 0.6667, 0.226], ["Ga", 0.8333, 0.1667, 0.226], ["N", 0.1667, 0.6667, 0.24], ["N", 0.3333, 1.0, 0.24], ["N", 0.1667, 0.1667, 0.24], ["N", 0.3333, 0.5, 0.24], ["N", 0.5, 0.8333, 0.24], ["N", 0.5, 0.3333, 0.24], ["N", 0.6667, 0.6667, 0.24], ["N", 0.8333, 1.0, 0.24], ["N", 0.6667, 0.1667, 0.24], ["N", 0.8333, 0.5, 0.24], ["N", 0.0, 0.8333, 0.24], ["N", 1.0, 0.3333, 0.24], ["H", 0.3333, 1.0, 0.2622], ["H", 0.1667, 0.1667, 0.2622], ["H", 0.3333, 0.5, 0.2622], ["H", 0.5, 0.8333, 0.2622], ["H", 0.6667, 0.6667, 0.2622], ["H", 0.6667, 0.1667, 0.2622], ["H", 0.8333, 0.5, 0.2622], ["H", 0.0, 0.8333, 0.2622], ["H", 1.0, 0.3333, 0.2622], ["O", 0.3678, 0.1739, 0.8216], ["O", 0.2167, 0.3435, 0.9616], ["O", 0.2573, 0.3648, 0.848], ["O", 0.8518, 0.6256, 0.9137], ["O", 0.6581, 0.3836, 0.6501], ["O", 0.3765, 0.1582, 0.6455], ["O", 0.883, 0.1186, 0.8225], ["Al", 0.0122, 0.8333, 0.6695], ["Al", 0.556, 0.5045, 0.869], ["O", 0.6517, 0.3425, 0.8061], ["Al", 0.2965, 0.8456, 0.8718], ["O", 0.8108, 0.1497, 0.9603], ["Al", 0.0548, 0.4958, 0.7851], ["O", 0.6244, 0.0943, 0.7932], ["O", 0.4628, 0.8495, 0.6929], ["O", 0.0455, 0.3841, 0.7014], ["Al", 0.4, 0.1609, 0.8584], ["O", 0.1947, 0.6863, 0.6982], ["O", 0.4668, 0.7807, 0.8109], ["Ta", 0.4716, 0.9203, 0.7883], ["Al", 0.7201, 0.2611, 0.7764], ["Al", 0.8457, 0.9625, 0.6743], ["Al", 0.3259, 0.5067, 0.6628], ["Al", 0.0542, 0.0674, 0.7636], ["O", 0.6828, 0.8971, 0.6519], ["O", 0.7, 0.8063, 0.8318], ["O", 0.0677, 0.4272, 0.87], ["Ta", 0.1873, 0.5433, 0.7191], ["O", 0.8877, 0.6821, 0.7474], ["O", 0.0657, 0.6491, 0.7997], ["O", 0.9482, 0.4343, 0.6488], ["O", 0.1291, 0.3963, 0.7995], ["O", 0.1016, 0.9326, 0.774], ["O", 0.9669, 0.9469, 0.6483], ["Al", 0.5287, 0.7733, 0.8462], ["Ta", 0.8381, 0.0138, 0.9356], ["Al", 0.7218, 0.2124, 0.9343], ["Al", 0.6183, 0.0835, 0.8799], ["Al", 0.6899, 0.2579, 0.7138], ["O", 0.8863, 0.5074, 0.8529], ["O", 0.733, 0.0824, 0.9103], ["O", 0.7931, 0.8474, 0.9118], ["Ta", 0.4802, 0.5639, 0.7604], ["O", 0.474, 0.5994, 0.8584], ["O", 0.1064, 0.6389, 0.9107], ["Al", 0.2379, 0.3274, 0.8108], ["Al", 0.3341, 0.4979, 0.9458], ["O", 0.5107, 0.5558, 0.9583], ["Al", 0.0002, 0.7553, 0.7793], ["O", 0.3377, 0.7152, 0.8622], ["O", 0.9498, 0.9701, 0.8591], ["O", 0.1656, 0.3657, 0.6495], ["O", 0.7137, 0.3722, 0.7493], ["Al", 0.8493, 0.4996, 0.9408], ["Ta", 0.4654, 0.2997, 0.6704], ["Al", 0.5617, 0.8376, 0.7206], ["O", 0.1937, 0.1506, 0.7374], ["O", 0.691, 0.8317, 0.9588], ["O", 0.7859, 0.6141, 0.9632], ["O", 0.5497, 0.1433, 0.914], ["Ta", 0.0703, 0.0365, 0.8899], ["O", 0.8841, 0.9437, 0.7473], ["O", 0.4674, 0.4254, 0.7377], ["O", 0.6127, 0.7139, 0.7324], ["Al", 0.9575, 0.2332, 0.7955], ["O", 0.8875, 0.154, 0.6489], ["Al", 0.4842, 0.3056, 0.7968], ["O", 0.4588, 0.9526, 0.648], ["O", 0.3118, 0.9285, 0.7965], ["O", 0.6783, 0.1666, 0.6818], ["Al", 0.8679, 0.5167, 0.7365], ["O", 0.2233, 0.8393, 0.9612], ["Al", 0.8081, 0.7824, 0.7295], ["O", 0.2985, 0.6322, 0.9593], ["Al", 0.1698, 0.6707, 0.9457], ["Al", 0.0231, 0.7262, 0.8991], ["Al", 0.9972, 0.3127, 0.6662], ["O", 0.9798, 0.1829, 0.7606], ["O", 0.7532, 0.1771, 0.7399], ["O", 0.3193, 0.8876, 0.9085], ["O", 0.4065, 0.4161, 0.794], ["O", 0.0015, 0.1323, 0.9113], ["O", 0.3287, 0.6577, 0.6483], ["Al", 0.9954, 0.6641, 0.8343], ["Al", 0.2621, 0.0596, 0.7919], ["O", 0.3019, 0.2613, 0.6909], ["Ta", 0.2617, 0.5091, 0.8708], ["O", 0.3331, 0.5354, 0.6997], ["O", 0.643, 0.635, 0.7834], ["O", 0.967, 0.0142, 0.962], ["O", 0.0345, 0.5336, 0.7481], ["Al", 0.8344, 0.4875, 0.6639], ["O", 0.5903, 0.5558, 0.9053], ["O", 0.1673, 0.815, 0.6511], ["O", 0.8889, 0.3471, 0.7914], ["O", 0.4088, 0.1842, 0.7675], ["O", 0.3036, 0.49, 0.9081], ["O", 0.7131, 0.3394, 0.9595], ["O", 0.723, 0.9659, 0.7051], ["O", 0.3106, 0.5726, 0.7552], ["O", 0.8505, 0.8088, 0.6926], ["Al", 0.8967, 0.3844, 0.878], ["O", 0.5352, 0.332, 0.8651], ["O", 0.6842, 0.5508, 0.8421], ["O", 0.6386, 0.9491, 0.8612], ["O", 0.8185, 0.4519, 0.7009], ["O", 0.5111, 0.2431, 0.7075], ["O", 0.3359, 0.1323, 0.9582], ["O", 0.7314, 0.2525, 0.8625], ["Al", 0.3132, 0.7986, 0.6684], ["O", 0.256, 0.1304, 0.8789], ["Al", 0.6041, 0.9904, 0.6723], ["Al", 0.804, 0.9776, 0.8445], ["Al", 0.6993, 0.3873, 0.8437], ["Ta", 0.7022, 0.6761, 0.9337], ["O", 0.1313, 0.9562, 0.6935], ["O", 0.1575, 0.1562, 0.7961], ["Al", 0.7298, 0.6824, 0.8166], ["Ta", 0.3908, 0.0184, 0.9389], ["O", 0.9771, 0.1126, 0.698], ["O", 0.8471, 0.3714, 0.9149], ["O", 0.1104, 0.7755, 0.8619], ["O", 0.4903, 0.8703, 0.7512], ["O", 0.8887, 0.6584, 0.6512], ["O", 0.437, 0.0207, 0.8614], ["O", 0.5182, 0.0054, 0.9627], ["Al", 0.3793, 0.2418, 0.7331], ["Al", 0.8586, 0.0942, 0.7307], ["O", 0.4559, 0.4627, 0.651], ["Al", 0.1357, 0.1088, 0.7011], ["O", 0.0662, 0.8933, 0.9107], ["O", 0.0044, 0.5529, 0.9628], ["O", 0.9078, 0.7332, 0.8126]]}, "structure_after_r2scan": {"lattice_angstrom": [[9.567, 5.524, 0.0], [-9.567, 5.524, 0.0], [0.0, 0.0, 45.958]], "sites_fractional": [["Ga", 0.9971, 0.4933, 0.6098], ["Ga", 0.1662, 0.8302, 0.6114], ["Ga", 0.9952, 0.9958, 0.6097], ["Ga", 0.1645, 0.3333, 0.6096], ["Ga", 0.3334, 0.6679, 0.6085], ["Ga", 0.3327, 0.1615, 0.607], ["Ga", 0.4998, 0.4989, 0.6101], ["Ga", 0.6674, 0.8425, 0.6131], ["Ga", 0.493, 0.9954, 0.6098], ["Ga", 0.6646, 0.3349, 0.61], ["Ga", 0.8404, 0.6692, 0.612], ["Ga", 0.8364, 0.1629, 0.6113], ["N", 0.1628, 0.6619, 0.5965], ["N", 0.3291, 0.9948, 0.5948], ["N", 0.1653, 0.1657, 0.5974], ["N", 0.3343, 0.4992, 0.5962], ["N", 0.501, 0.8323, 0.5957], ["N", 0.4992, 0.3339, 0.5955], ["N", 0.6694, 0.6701, 0.6002], ["N", 0.8321, 0.9981, 0.5953], ["N", 0.6664, 0.1663, 0.5987], ["N", 0.8324, 0.4997, 0.5965], ["N", 0.0021, 0.8321, 0.5961], ["N", 0.999, 0.3303, 0.5954], ["Ga", 0.1657, 0.6662, 0.5541], ["Ga", 0.3324, 0.9981, 0.5532], ["Ga", 0.1656, 0.1664, 0.5541], ["Ga", 0.3334, 0.4999, 0.5538], ["Ga", 0.5011, 0.8333, 0.5539], ["Ga", 0.5006, 0.3341, 0.5533], ["Ga", 0.668, 0.6685, 0.5554], ["Ga", 0.8327, 0.9996, 0.5539], ["Ga", 0.6671, 0.1666, 0.5549], ["Ga", 0.8335, 0.5005, 0.5541], ["Ga", 0.0006, 0.8329, 0.5542], ["Ga", 0.9995, 0.3328, 0.5536], ["N", 0.0, 0.5, 0.5401], ["N", 0.1667, 0.8333, 0.5401], ["N", 0.0, 0.0, 0.5401], ["N", 0.1667, 0.3333, 0.5401], ["N", 0.3333, 0.6667, 0.5401], ["N", 0.3333, 0.1667, 0.5401], ["N", 0.5, 0.5, 0.5401], ["N", 0.6667, 0.8333, 0.5401], ["N", 0.5, 0.0, 0.5401], ["N", 0.6667, 0.3333, 0.5401], ["N", 0.8333, 0.6667, 0.5401], ["N", 0.8333, 0.1667, 0.5401], ["Ga", 0.0, 0.5, 0.4975], ["Ga", 0.1667, 0.8333, 0.4975], ["Ga", 0.0, 0.0, 0.4975], ["Ga", 0.1667, 0.3333, 0.4975], ["Ga", 0.3333, 0.6667, 0.4975], ["Ga", 0.3333, 0.1667, 0.4975], ["Ga", 0.5, 0.5, 0.4975], ["Ga", 0.6667, 0.8333, 0.4975], ["Ga", 0.5, 0.0, 0.4975], ["Ga", 0.6667, 0.3333, 0.4975], ["Ga", 0.8333, 0.6667, 0.4975], ["Ga", 0.8333, 0.1667, 0.4975], ["N", 0.1667, 0.6667, 0.4836], ["N", 0.3333, 1.0, 0.4836], ["N", 0.1667, 0.1667, 0.4836], ["N", 0.3333, 0.5, 0.4836], ["N", 0.5, 0.8333, 0.4836], ["N", 0.5, 0.3333, 0.4836], ["N", 0.6667, 0.6667, 0.4836], ["N", 0.8333, 1.0, 0.4836], ["N", 0.6667, 0.1667, 0.4836], ["N", 0.8333, 0.5, 0.4836], ["N", 0.0, 0.8333, 0.4836], ["N", 1.0, 0.3333, 0.4836], ["Ga", 0.1667, 0.6667, 0.441], ["Ga", 0.3333, 1.0, 0.441], ["Ga", 0.1667, 0.1667, 0.441], ["Ga", 0.3333, 0.5, 0.441], ["Ga", 0.5, 0.8333, 0.441], ["Ga", 0.5, 0.3333, 0.441], ["Ga", 0.6667, 0.6667, 0.441], ["Ga", 0.8333, 1.0, 0.441], ["Ga", 0.6667, 0.1667, 0.441], ["Ga", 0.8333, 0.5, 0.441], ["Ga", 0.0, 0.8333, 0.441], ["Ga", 1.0, 0.3333, 0.441], ["N", 0.0, 0.5, 0.427], ["N", 0.1667, 0.8333, 0.427], ["N", 0.0, 0.0, 0.427], ["N", 0.1667, 0.3333, 0.427], ["N", 0.3333, 0.6667, 0.427], ["N", 0.3333, 0.1667, 0.427], ["N", 0.5, 0.5, 0.427], ["N", 0.6667, 0.8333, 0.427], ["N", 0.5, 0.0, 0.427], ["N", 0.6667, 0.3333, 0.427], ["N", 0.8333, 0.6667, 0.427], ["N", 0.8333, 0.1667, 0.427], ["Ga", 0.0, 0.5, 0.3845], ["Ga", 0.1667, 0.8333, 0.3845], ["Ga", 0.0, 0.0, 0.3845], ["Ga", 0.1667, 0.3333, 0.3845], ["Ga", 0.3333, 0.6667, 0.3845], ["Ga", 0.3333, 0.1667, 0.3845], ["Ga", 0.5, 0.5, 0.3845], ["Ga", 0.6667, 0.8333, 0.3845], ["Ga", 0.5, 0.0, 0.3845], ["Ga", 0.6667, 0.3333, 0.3845], ["Ga", 0.8333, 0.6667, 0.3845], ["Ga", 0.8333, 0.1667, 0.3845], ["N", 0.1667, 0.6667, 0.3705], ["N", 0.3333, 1.0, 0.3705], ["N", 0.1667, 0.1667, 0.3705], ["N", 0.3333, 0.5, 0.3705], ["N", 0.5, 0.8333, 0.3705], ["N", 0.5, 0.3333, 0.3705], ["N", 0.6667, 0.6667, 0.3705], ["N", 0.8333, 1.0, 0.3705], ["N", 0.6667, 0.1667, 0.3705], ["N", 0.8333, 0.5, 0.3705], ["N", 0.0, 0.8333, 0.3705], ["N", 1.0, 0.3333, 0.3705], ["H", 0.3333, 1.0, 0.3483], ["H", 0.1667, 0.1667, 0.3483], ["H", 0.3333, 0.5, 0.3483], ["H", 0.5, 0.8333, 0.3483], ["H", 0.6667, 0.6667, 0.3483], ["H", 0.6667, 0.1667, 0.3483], ["H", 0.8333, 0.5, 0.3483], ["H", 0.0, 0.8333, 0.3483], ["H", 1.0, 0.3333, 0.3483], ["Ga", 0.9998, 0.504, 0.0016], ["Ga", 0.1731, 0.8375, 0.0004], ["Ga", 0.998, 0.003, 0.0003], ["Ga", 0.1707, 0.3332, 0.999], ["Ga", 0.3309, 0.6647, 0.0004], ["Ga", 0.3322, 0.1673, 0.9982], ["Ga", 0.5025, 0.5075, 0.9986], ["Ga", 0.6683, 0.8341, 0.9997], ["Ga", 0.5023, 0.001, 0.0029], ["Ga", 0.6697, 0.3346, 0.9992], ["Ga", 0.8309, 0.6637, 0.0022], ["Ga", 0.8324, 0.1677, 0.0008], ["N", 0.1684, 0.6691, 0.0149], ["N", 0.336, 0.0043, 0.0149], ["N", 0.1675, 0.1654, 0.0138], ["N", 0.3362, 0.5027, 0.0145], ["N", 0.4998, 0.8308, 0.0134], ["N", 0.5011, 0.3371, 0.0113], ["N", 0.6673, 0.6694, 0.0147], ["N", 0.8306, 0.001, 0.0149], ["N", 0.6677, 0.1696, 0.0149], ["N", 0.8321, 0.4989, 0.0155], ["N", 0.0015, 0.8343, 0.0124], ["N", 0.0023, 0.3354, 0.0128], ["Ga", 0.1674, 0.6672, 0.0569], ["Ga", 0.3334, 0.0011, 0.0567], ["Ga", 0.1673, 0.1668, 0.0561], ["Ga", 0.334, 0.5003, 0.0563], ["Ga", 0.5, 0.8322, 0.0563], ["Ga", 0.5, 0.334, 0.0552], ["Ga", 0.6659, 0.6668, 0.0567], ["Ga", 0.8326, 0.9999, 0.0567], ["Ga", 0.6673, 0.1678, 0.0569], ["Ga", 0.8328, 0.4993, 0.0571], ["Ga", 0.0006, 0.8338, 0.056], ["Ga", 0.0009, 0.3336, 0.0559], ["N", 0.0, 0.5, 0.0704], ["N", 0.1667, 0.8333, 0.0704], ["N", 0.0, 0.0, 0.0704], ["N", 0.1667, 0.3333, 0.0704], ["N", 0.3333, 0.6667, 0.0704], ["N", 0.3333, 0.1667, 0.0704], ["N", 0.5, 0.5, 0.0704], ["N", 0.6667, 0.8333, 0.0704], ["N", 0.5, 0.0, 0.0704], ["N", 0.6667, 0.3333, 0.0704], ["N", 0.8333, 0.6667, 0.0704], ["N", 0.8333, 0.1667, 0.0704], ["Ga", 0.0, 0.5, 0.113], ["Ga", 0.1667, 0.8333, 0.113], ["Ga", 0.0, 0.0, 0.113], ["Ga", 0.1667, 0.3333, 0.113], ["Ga", 0.3333, 0.6667, 0.113], ["Ga", 0.3333, 0.1667, 0.113], ["Ga", 0.5, 0.5, 0.113], ["Ga", 0.6667, 0.8333, 0.113], ["Ga", 0.5, 0.0, 0.113], ["Ga", 0.6667, 0.3333, 0.113], ["Ga", 0.8333, 0.6667, 0.113], ["Ga", 0.8333, 0.1667, 0.113], ["N", 0.1667, 0.6667, 0.127], ["N", 0.3333, 1.0, 0.127], ["N", 0.1667, 0.1667, 0.127], ["N", 0.3333, 0.5, 0.127], ["N", 0.5, 0.8333, 0.127], ["N", 0.5, 0.3333, 0.127], ["N", 0.6667, 0.6667, 0.127], ["N", 0.8333, 1.0, 0.127], ["N", 0.6667, 0.1667, 0.127], ["N", 0.8333, 0.5, 0.127], ["N", 0.0, 0.8333, 0.127], ["N", 1.0, 0.3333, 0.127], ["Ga", 0.1667, 0.6667, 0.1695], ["Ga", 0.3333, 1.0, 0.1695], ["Ga", 0.1667, 0.1667, 0.1695], ["Ga", 0.3333, 0.5, 0.1695], ["Ga", 0.5, 0.8333, 0.1695], ["Ga", 0.5, 0.3333, 0.1695], ["Ga", 0.6667, 0.6667, 0.1695], ["Ga", 0.8333, 1.0, 0.1695], ["Ga", 0.6667, 0.1667, 0.1695], ["Ga", 0.8333, 0.5, 0.1695], ["Ga", 0.0, 0.8333, 0.1695], ["Ga", 1.0, 0.3333, 0.1695], ["N", 0.0, 0.5, 0.1835], ["N", 0.1667, 0.8333, 0.1835], ["N", 0.0, 0.0, 0.1835], ["N", 0.1667, 0.3333, 0.1835], ["N", 0.3333, 0.6667, 0.1835], ["N", 0.3333, 0.1667, 0.1835], ["N", 0.5, 0.5, 0.1835], ["N", 0.6667, 0.8333, 0.1835], ["N", 0.5, 0.0, 0.1835], ["N", 0.6667, 0.3333, 0.1835], ["N", 0.8333, 0.6667, 0.1835], ["N", 0.8333, 0.1667, 0.1835], ["Ga", 0.0, 0.5, 0.226], ["Ga", 0.1667, 0.8333, 0.226], ["Ga", 0.0, 0.0, 0.226], ["Ga", 0.1667, 0.3333, 0.226], ["Ga", 0.3333, 0.6667, 0.226], ["Ga", 0.3333, 0.1667, 0.226], ["Ga", 0.5, 0.5, 0.226], ["Ga", 0.6667, 0.8333, 0.226], ["Ga", 0.5, 0.0, 0.226], ["Ga", 0.6667, 0.3333, 0.226], ["Ga", 0.8333, 0.6667, 0.226], ["Ga", 0.8333, 0.1667, 0.226], ["N", 0.1667, 0.6667, 0.24], ["N", 0.3333, 1.0, 0.24], ["N", 0.1667, 0.1667, 0.24], ["N", 0.3333, 0.5, 0.24], ["N", 0.5, 0.8333, 0.24], ["N", 0.5, 0.3333, 0.24], ["N", 0.6667, 0.6667, 0.24], ["N", 0.8333, 1.0, 0.24], ["N", 0.6667, 0.1667, 0.24], ["N", 0.8333, 0.5, 0.24], ["N", 0.0, 0.8333, 0.24], ["N", 1.0, 0.3333, 0.24], ["H", 0.3333, 1.0, 0.2622], ["H", 0.1667, 0.1667, 0.2622], ["H", 0.3333, 0.5, 0.2622], ["H", 0.5, 0.8333, 0.2622], ["H", 0.6667, 0.6667, 0.2622], ["H", 0.6667, 0.1667, 0.2622], ["H", 0.8333, 0.5, 0.2622], ["H", 0.0, 0.8333, 0.2622], ["H", 1.0, 0.3333, 0.2622], ["O", 0.3645, 0.1804, 0.8215], ["O", 0.2155, 0.3446, 0.9615], ["O", 0.2542, 0.3699, 0.8485], ["O", 0.846, 0.6249, 0.9137], ["O", 0.6591, 0.3893, 0.6498], ["O", 0.3771, 0.162, 0.646], ["O", 0.8778, 0.1223, 0.8223], ["Al", 0.011, 0.8394, 0.6698], ["Al", 0.5488, 0.5089, 0.8687], ["O", 0.6484, 0.3501, 0.8063], ["Al", 0.2925, 0.8514, 0.8718], ["O", 0.8072, 0.151, 0.9607], ["Al", 0.0521, 0.5026, 0.7855], ["O", 0.6182, 0.1022, 0.7929], ["O", 0.462, 0.8544, 0.6931], ["O", 0.0422, 0.3896, 0.7016], ["Al", 0.3941, 0.1664, 0.8584], ["O", 0.1936, 0.6918, 0.6984], ["O", 0.4617, 0.79, 0.8112], ["Ta", 0.4675, 0.9277, 0.788], ["Al", 0.7169, 0.27, 0.777], ["Al", 0.8459, 0.971, 0.6739], ["Al", 0.3242, 0.5083, 0.6636], ["Al", 0.0509, 0.0757, 0.7638], ["O", 0.6819, 0.9012, 0.6517], ["O", 0.6941, 0.8117, 0.8319], ["O", 0.0623, 0.4314, 0.8696], ["Ta", 0.1845, 0.5483, 0.7195], ["O", 0.886, 0.6899, 0.7476], ["O", 0.0617, 0.6554, 0.8], ["O", 0.9483, 0.4369, 0.649], ["O", 0.1258, 0.4034, 0.8002], ["O", 0.0957, 0.9404, 0.7744], ["O", 0.9669, 0.9523, 0.6482], ["Al", 0.5228, 0.7791, 0.8462], ["Ta", 0.8337, 0.015, 0.9359], ["Al", 0.7186, 0.2138, 0.9346], ["Al", 0.6131, 0.0883, 0.8802], ["Al", 0.6891, 0.2648, 0.7141], ["O", 0.8813, 0.5131, 0.8533], ["O", 0.7291, 0.0843, 0.9105], ["O", 0.7906, 0.8487, 0.9119], ["Ta", 0.4783, 0.5715, 0.7606], ["O", 0.4685, 0.6051, 0.8581], ["O", 0.1013, 0.6403, 0.9108], ["Al", 0.2357, 0.3356, 0.8111], ["Al", 0.3311, 0.4993, 0.9456], ["O", 0.5075, 0.5564, 0.9585], ["Al", 0.9973, 0.7628, 0.7798], ["O", 0.3324, 0.7207, 0.8621], ["O", 0.9427, 0.9721, 0.8592], ["O", 0.1647, 0.3668, 0.6499], ["O", 0.7132, 0.3802, 0.7494], ["Al", 0.8454, 0.5005, 0.9411], ["Ta", 0.4673, 0.3044, 0.6707], ["Al", 0.5621, 0.8446, 0.7207], ["O", 0.1905, 0.1582, 0.7374], ["O", 0.688, 0.8322, 0.959], ["O", 0.7839, 0.6156, 0.9632], ["O", 0.5461, 0.145, 0.9143], ["Ta", 0.0635, 0.0358, 0.8899], ["O", 0.8814, 0.9521, 0.747], ["O", 0.4659, 0.4332, 0.7378], ["O", 0.6126, 0.7204, 0.732], ["Al", 0.9548, 0.2396, 0.7958], ["O", 0.885, 0.1561, 0.6492], ["Al", 0.4808, 0.3126, 0.7969], ["O", 0.4581, 0.9549, 0.648], ["O", 0.3067, 0.935, 0.7954], ["O", 0.6732, 0.1722, 0.6818], ["Al", 0.8664, 0.5246, 0.7367], ["O", 0.2203, 0.8395, 0.9613], ["Al", 0.807, 0.7899, 0.7295], ["O", 0.2947, 0.6324, 0.9595], ["Al", 0.1663, 0.6713, 0.9457], ["Al", 0.0176, 0.727, 0.8992], ["Al", 0.9964, 0.3136, 0.6669], ["O", 0.9774, 0.1912, 0.7607], ["O", 0.7517, 0.1836, 0.7397], ["O", 0.3189, 0.8875, 0.9087], ["O", 0.4047, 0.4246, 0.7942], ["O", 0.9973, 0.1327, 0.9116], ["O", 0.3278, 0.6595, 0.6487], ["Al", 0.9907, 0.6695, 0.8346], ["Al", 0.2581, 0.0672, 0.7917], ["O", 0.3029, 0.2664, 0.6911], ["Ta", 0.2565, 0.5149, 0.8709], ["O", 0.3293, 0.5377, 0.7003], ["O", 0.6413, 0.6437, 0.7834], ["O", 0.9634, 0.0153, 0.9621], ["O", 0.0318, 0.5399, 0.7484], ["Al", 0.8351, 0.4915, 0.664], ["O", 0.5848, 0.5617, 0.9049], ["O", 0.1674, 0.8191, 0.6512], ["O", 0.8861, 0.3535, 0.7916], ["O", 0.4052, 0.1925, 0.7675], ["O", 0.2992, 0.4947, 0.9081], ["O", 0.7104, 0.3403, 0.9598], ["O", 0.722, 0.9738, 0.7045], ["O", 0.307, 0.5785, 0.7557], ["O", 0.8509, 0.8171, 0.6926], ["Al", 0.8918, 0.3888, 0.8781], ["O", 0.5295, 0.3373, 0.8653], ["O", 0.679, 0.5565, 0.8422], ["O", 0.6331, 0.9545, 0.8614], ["O", 0.8175, 0.459, 0.7011], ["O", 0.5119, 0.2513, 0.7082], ["O", 0.3348, 0.1327, 0.9586], ["O", 0.7254, 0.2581, 0.8628], ["Al", 0.3126, 0.8021, 0.6687], ["O", 0.2491, 0.1321, 0.8789], ["Al", 0.6033, 0.9956, 0.6726], ["Al", 0.798, 0.9824, 0.8446], ["Al", 0.6944, 0.3934, 0.8441], ["Ta", 0.6985, 0.6769, 0.9336], ["O", 0.1318, 0.9633, 0.6934], ["O", 0.1552, 0.1657, 0.796], ["Al", 0.7257, 0.6886, 0.8168], ["Ta", 0.3873, 0.0176, 0.9391], ["O", 0.9775, 0.1217, 0.6976], ["O", 0.8437, 0.3733, 0.9151], ["O", 0.1059, 0.7805, 0.8621], ["O", 0.4893, 0.8752, 0.7511], ["O", 0.8888, 0.663, 0.6515], ["O", 0.4313, 0.0266, 0.8617], ["O", 0.5148, 0.0043, 0.9628], ["Al", 0.3769, 0.25, 0.7331], ["Al", 0.857, 0.1024, 0.7306], ["O", 0.456, 0.4665, 0.6514], ["Al", 0.1347, 0.115, 0.7011], ["O", 0.0624, 0.8939, 0.911], ["O", 0.0015, 0.5538, 0.9629], ["O", 0.9037, 0.7392, 0.8129]]}, "definitions": "The barrier for holes is the channel's valence edge less the insulator's, and that for electrons is the insulator's conduction edge less the channel's. By our own rule, the glass's valence edge passes over one filled level for every 20 anions, which in oxides usually puts it 0.2 to 0.7 eV under the highest, and with nitrogen can put it further. Its conduction edge passes over up to as many empty levels that are spread over fewer than ten atoms.", "run_times": ["r²SCAN and HSE06 on the channel's crystal (4 atoms): 11 s on 16 vCPUs (Intel Xeon).", "melt, quench and vibrations of the glass with PET-MAD, 6 runs (119 atoms): 1,177 to 2,408 s each on 4 vCPUs (AMD EPYC, Intel Xeon).", "r²SCAN relaxation of the glass in the DFT code, 6 runs (119 atoms): 113 to 443 s each on 16 vCPUs (AMD EPYC, Intel Xeon).", "levels of the glass in the DFT code, once with HSE06 and twice with dielectric-dependent PBE0, 6 runs (119 atoms): 193 to 352 s each on 16 vCPUs (AMD EPYC, Intel Xeon).", "melt and quench of the insulator on the channel with PET-MAD, 10 runs (301 atoms): 743 to 2,340 s each on 16 vCPUs (AMD EPYC, Intel Xeon).", "r²SCAN relaxation of the stack in the DFT code, 10 runs (391 atoms): 323 to 954 s each on 16 vCPUs (AMD EPYC, Intel Xeon)."]}